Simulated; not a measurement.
{"what": "The passage of one Ga atom through monolayer 1H-MoTe₂ with two Te vacancies, one in each face and as close as they can be.", "series": ["Metals through monolayer 1H-MoTe₂ with two Te vacancies, one in each face and as close as they can be (the metal changes)", "Ga through openings in monolayer 1H-MoTe₂ (the opening changes)", "Ga through sheets with two chalcogen vacancies, one in each face and as close as they can be (the sheet changes)"], "method": "Plane-wave PAW DFT in our DFT code, with a smooth cutoff about 450 eV, Gaussian smearing of 0.01 eV, a dipole correction and a search for lower electronic states at each minimum and top. Structures, and every value that names no other method, are from r²SCAN+rVV10 on Γ alone, at its own lattice constant. The values of HSE06+rVV10, rev-vdW-DF2, RPBE are single points at those structures, and not their own minima or saddles. HSE06's rVV10 has our DFT code's own fitted damping. RPBE has no dispersion. Each value under energies includes the change that r²SCAN+rVV10 gave on a Γ-centred 3×3 k-mesh. The periodic cell is neutral, with one guest, and the sheet free-standing, with no substrate, metal film or field. Energies are static, with no zero-point or thermal terms, and with collinear spin and no spin–orbit coupling.", "search": "The learned potential PET-MAD-S 1.6 proposed the structures: it dropped the atom on up to ten spots of each face (or of one, where they're alike) and put it at 16 random places in the sheet, all within 2.6 Å of the defect's middle, and relaxed 14 ways through, of which 2 had their minima relaxed in DFT. The minima and tops given here were then relaxed in r²SCAN+rVV10, with every atom free and the cell fixed, the tops by a climbing elastic band. The atom was also dropped into the widest channel, and straight over the potential's best landing, in r²SCAN+rVV10 itself. The path is the lowest over all those hops, which may be joined through copies by symmetry. Hops that looked far lower than the highest weren't climbed. No search was made for a path on which one of the sheet's atoms goes on in the guest's place, so a lower route may exist.", "lab_check": "The barriers are unchecked, as we found no measured one for a metal's passage through a known opening. Against related measurements, mostly on supported sheets or bulk crystals, r²SCAN+rVV10 missed two of our marks. Taking a top under the free atom's energy plus 0.3 eV as passable, it gave 4 of 5 reported outcomes (3 of them inferred with DFT's help), but not the only one that was blocked, Au at bilayer silica. For K on graphene it gave a binding 46% (0.46 eV) stronger, and a height just over 7% lower, than those on graphite, against marks of 25% and 7%. It met our marks on 6 bond lengths in graphene's holes (1.2% off on average; 4 are EXAFS fits of N-doped carbon powders) and on adatoms' sites and magnetism (5 of 6 right, but not Co's site).", "known_errors": "The search can miss a lower path or minimum. A second one, with other random starts and twice the effort, moved 5 of 58 random cases' barriers by over 0.1 eV: one down by 0.4 eV (53%), and four up by 8 to 14%. Another learned potential led DFT to a barrier over 0.1 eV lower in 2 of 27 (by 4 to 5%), and to such a deeper minimum in 1 of 28 (by 7% of its binding). Cells about twice as large moved 10 barriers by 0.05 eV on average (1.5% of their mean, but 45% of the smallest), and their binding energies by up to 7%, though the cases that depend most on the k-mesh weren't among them. In 4 cases VASP, on the same structures, differed by up to 0.02 eV in the barrier (at most 8%) and up to 0.13 eV in the binding energy (29% of that one).", "definitions": "A minimum counts if the guest has pulled none of the sheet's atoms from its place and lies within 3.4 Å of the defect's axis, or else only where no other was found. A landing is the lowest such one that an atom dropped from that side relaxed into, which can lie within the sheet, or at which the proposed paths stopped at over 2.3 Å from the middle on that side, if the way from there has the same top. A barrier is the path's top over that landing, so it leaves out the energy to get away again afterwards. The binding energy is the free atom's and the empty sheet's, less that of the deepest minimum that counts, which needn't lie on the path. A height is over the sheet's middle plane, as that lies about the atom. The solid metal is α-Ga.", "empty_sheet": {"cell": "Mo21Te40", "unstrained_lattice_constant_A": 3.54, "faces_are_alike": true, "widest_straight_channel_radius_to_the_nuclei_A": 1.87, "cell_moment_muB": {"r²SCAN+rVV10": 0.0, "HSE06+rVV10": 0.0, "rev-vdW-DF2": 0.0, "RPBE": 0.0}, "highest_filled_and_lowest_empty_level_from_the_upper_vacuum_eV": {"r²SCAN+rVV10": [-5.1, -4.03], "HSE06+rVV10": [-5.35, -3.89]}, "about": "This is the lowest form that was found from starts near the plain cut. One whose atoms have hopped to other sites could be lower.", "largest_move_as_the_opening_relaxed_A": 0.45}, "free_atom_moment_muB": {"r²SCAN+rVV10": 1.0, "HSE06+rVV10": 1.0, "rev-vdW-DF2": 1.0, "RPBE": 1.0}, "outcome": "A trap lies on the path, out of which the atom has to climb about 1.0 eV in r²SCAN+rVV10, more than the barrier from above. In r²SCAN+rVV10 the opening holds the atom 1.7 eV more tightly than the perfect sheet does, so getting away costs more than passing. In its deepest minimum the guest has taken the site of one Mo, which it has pushed 2.0 Å away. That minimum still counts, as that atom keeps at least half of its bonds.", "energies": {"barrier_from_above_eV": {"r²SCAN+rVV10": 0.3, "HSE06+rVV10": 0.27, "rev-vdW-DF2": 0.53, "RPBE": 0.53}, "binding_energy_eV": {"r²SCAN+rVV10": 3.06, "HSE06+rVV10": 3.75, "rev-vdW-DF2": 2.62, "RPBE": 1.94}, "top_over_the_free_atom_eV": {"r²SCAN+rVV10": -2.16, "HSE06+rVV10": -2.45, "rev-vdW-DF2": -1.8, "RPBE": -1.23}, "top_over_the_deepest_minimum_eV": {"r²SCAN+rVV10": 0.9, "HSE06+rVV10": 1.29, "rev-vdW-DF2": 0.82, "RPBE": 0.71}, "deepest_minimum_over_the_solid_metal_eV": {"r²SCAN+rVV10": -0.03}, "top_over_the_solid_metal_eV": {"r²SCAN+rVV10": 0.87}, "deepest_minimum_over_an_adatom_on_the_perfect_sheet_eV": {"r²SCAN+rVV10": -1.67, "HSE06+rVV10": -2.1, "rev-vdW-DF2": -1.38, "RPBE": -1.18}, "top_over_an_adatom_on_the_perfect_sheet_eV": {"r²SCAN+rVV10": -0.78, "HSE06+rVV10": -0.81, "rev-vdW-DF2": -0.57, "RPBE": -0.47}}, "agreement": {"barrier_from_above": "The 4 functionals span 0.26 eV (87% of r²SCAN+rVV10's value), and agree on the sign.", "binding_energy": "The 4 functionals span 1.81 eV (59% of r²SCAN+rVV10's value), and agree on the sign.", "top_over_the_free_atom": "The 4 functionals span 1.22 eV (56% of r²SCAN+rVV10's value), and agree on the sign."}, "landing_from_above": {"height_A": 2.59, "nearest_neighbours_A": {"Mo": [2.96, 3.1, 3.12]}, "guest_hirshfeld_moment_muB": 0.03, "guest_bader_charge_e": 0.24, "largest_move_of_a_sheet_atom_A": 0.15, "cell_moment_muB": {"r²SCAN+rVV10": 1.0, "HSE06+rVV10": 1.0, "rev-vdW-DF2": 1.0, "RPBE": 1.0}, "highest_filled_and_lowest_empty_level_from_the_upper_vacuum_eV": {"r²SCAN+rVV10": [-4.76, -4.23], "HSE06+rVV10": [-5.1, -4.1]}}, "deepest_minimum": {"height_A": -0.0, "nearest_neighbours_A": {"Mo": [2.6, 2.6, 2.64]}, "guest_hirshfeld_moment_muB": 0.12, "guest_bader_charge_e": 0.1, "sheet_bonds_opened": ["Mo–Mo from 2.76 to 5.03 Å", "Mo–Mo from 2.76 to 5.02 Å"], "sheet_bonds_made": ["Mo–Mo from 3.86 to 2.64 Å", "Mo–Mo from 3.86 to 2.64 Å", "Mo–Te from 4.87 to 2.91 Å", "Mo–Te from 4.87 to 2.91 Å"], "largest_move_of_a_sheet_atom_A": 2.01, "cell_moment_muB": {"r²SCAN+rVV10": 1.0, "HSE06+rVV10": 1.0, "rev-vdW-DF2": 1.0, "RPBE": 1.0}, "highest_filled_and_lowest_empty_level_from_the_upper_vacuum_eV": {"r²SCAN+rVV10": [-4.98, -4.49], "HSE06+rVV10": [-5.12, -4.42]}}, "top_of_the_path": {"height_A": 1.9, "nearest_neighbours_A": {"Mo": [2.59, 2.63, 2.64]}, "guest_hirshfeld_moment_muB": 0.39, "guest_bader_charge_e": 0.1, "sheet_bonds_opened": ["Mo–Mo from 2.76 to 3.33 Å"], "largest_move_of_a_sheet_atom_A": 0.31, "cell_moment_muB": {"r²SCAN+rVV10": 1.0, "HSE06+rVV10": 1.0, "rev-vdW-DF2": 1.0, "RPBE": 1.0}, "highest_filled_and_lowest_empty_level_from_the_upper_vacuum_eV": {"r²SCAN+rVV10": [-4.92, -4.3], "HSE06+rVV10": [-5.17, -4.14]}, "energy_of_bending_the_sheet_alone_eV": 0.69}, "path": {"about": "From above to below, in r²SCAN+rVV10, without the finer mesh. Energies count from the landing from above, and the images' include the smearing's entropy.", "steps": [{"minimum_eV": 0.0, "height_A": 2.59, "nearest_neighbours_A": {"Mo": [2.96, 3.1, 3.12]}}, {"hop": "climbed", "top_eV": 0.27, "images_height_A": [2.59, 2.49, 1.9, 1.33, 1.23], "images_eV": [0.0, 0.02, 0.27, -0.06, -0.07], "images_cell_moment_muB": [1.0, 1.0, 1.0, 1.0, 1.0]}, {"minimum_eV": -0.07, "height_A": 1.23, "nearest_neighbours_A": {"Mo": [2.43, 2.51, 2.51]}}, {"hop": "climbed", "top_eV": 0.12, "images_height_A": [1.23, 1.24, 0.16, -0.32, -1.21, -1.23], "images_eV": [-0.07, -0.08, -0.3, 0.12, -0.04, -0.07], "images_cell_moment_muB": [1.0, 1.0, 1.0, 1.0, 1.0, 1.0], "its_dips_relaxed": [{"minimum_eV": -0.74, "height_A": -0.0, "nearest_neighbours_A": {"Mo": [2.6, 2.6, 2.64]}}]}, {"minimum_eV": -0.07, "height_A": -1.23, "nearest_neighbours_A": {"Mo": [2.43, 2.51, 2.51]}}, {"hop": "a copy of another by symmetry", "top_eV": 0.27, "images_height_A": [-1.23, -1.33, -1.9, -2.49, -2.59], "images_eV": [-0.07, -0.06, 0.27, 0.02, 0.0], "images_cell_moment_muB": [1.0, 1.0, 1.0, 1.0, 1.0]}, {"minimum_eV": 0.0, "height_A": -2.59, "nearest_neighbours_A": {"Mo": [2.96, 3.1, 3.12]}}], "crosses_this_far_from_the_axis_A": 0.9}, "structures": {"about": "Cartesian positions in Å, from r²SCAN+rVV10, of the guest and of 24 of the sheet's atoms about its way.", "cell": [[15.928, 3.065, 0.0], [-10.619, 12.261, 0.0], [0.0, 0.0, 18.0]], "empty": ["Mo -1.38 0.81 0.00", "Mo -3.51 4.02 0.00", "Te -1.70 2.90 1.77", "Te -1.70 2.90 -1.77", "Mo 3.48 -2.01 0.00", "Mo 1.39 0.79 0.00", "Te 3.36 0.02 1.77", "Te 3.36 0.02 -1.77", "Mo 0.00 4.02 0.00", "Te 1.70 2.88 1.77", "Te 1.70 2.88 -1.77", "Mo 5.24 1.03 0.00", "Mo 3.51 4.01 0.00", "Mo -1.73 -5.05 0.00", "Mo -3.48 -2.01 0.00", "Te -1.66 -2.92 1.77", "Te -1.66 -2.92 -1.77", "Mo -5.23 1.04 0.00", "Te -3.35 0.03 1.77", "Te -3.35 0.03 -1.77", "Mo 1.72 -5.05 0.00", "Mo -0.01 -1.60 0.00", "Te 1.65 -2.91 1.77", "Te 1.65 -2.91 -1.77"], "landing_from_above": ["Ga -0.06 0.02 2.59", "Mo -1.33 0.76 0.02", "Mo -3.49 4.01 0.00", "Te -1.68 2.91 1.77", "Te -1.67 2.90 -1.76", "Mo 3.49 -2.02 0.00", "Mo 1.40 0.93 -0.01", "Te 3.36 0.04 1.74", "Te 3.36 0.03 -1.76", "Mo 0.02 4.06 0.01", "Te 1.73 2.96 1.78", "Te 1.73 2.96 -1.78", "Mo 5.24 1.04 0.00", "Mo 3.54 4.04 0.00", "Mo -1.74 -5.08 0.00", "Mo -3.51 -2.05 0.01", "Te -1.72 -2.98 1.79", "Te -1.72 -2.98 -1.79", "Mo -5.22 1.03 0.00", "Te -3.36 0.00 1.77", "Te -3.34 0.01 -1.75", "Mo 1.71 -5.06 0.00", "Mo -0.14 -1.67 -0.01", "Te 1.63 -2.92 1.74", "Te 1.64 -2.92 -1.76"], "deepest_minimum": ["Ga -0.86 0.54 0.00", "Mo -3.14 1.78 0.00", "Mo -3.40 4.40 0.00", "Te -1.68 3.19 1.81", "Te -1.68 3.19 -1.81", "Mo 3.60 -2.08 0.00", "Mo 1.74 0.53 0.00", "Te 3.50 -0.10 1.87", "Te 3.50 -0.10 -1.87", "Mo 0.06 4.23 0.00", "Te 1.68 2.80 1.71", "Te 1.68 2.80 -1.71", "Mo 5.25 0.97 0.00", "Mo 3.50 3.99 0.00", "Mo -1.66 -5.02 0.00", "Mo -3.59 -2.11 0.00", "Te -1.58 -2.85 1.73", "Te -1.58 -2.85 -1.73", "Mo -5.56 0.74 0.00", "Te -3.66 -0.13 1.85", "Te -3.66 -0.13 -1.84", "Mo 1.82 -5.09 0.00", "Mo 0.39 -1.78 0.00", "Te 1.83 -3.03 1.85", "Te 1.83 -3.03 -1.85"], "top_of_the_path": ["Ga 0.12 0.01 1.92", "Mo -1.51 0.82 0.02", "Mo -3.49 4.03 -0.01", "Te -1.70 2.93 1.77", "Te -1.68 2.92 -1.77", "Mo 3.48 -1.99 0.03", "Mo 1.60 1.01 0.04", "Te 3.46 0.05 1.81", "Te 3.42 0.02 -1.77", "Mo 0.03 4.04 0.02", "Te 1.78 3.03 1.82", "Te 1.74 3.00 -1.80", "Mo 5.28 1.03 0.00", "Mo 3.54 4.07 -0.01", "Mo -1.77 -5.08 -0.01", "Mo -3.50 -2.04 0.01", "Te -1.76 -3.04 1.83", "Te -1.74 -2.99 -1.80", "Mo -5.24 1.01 -0.01", "Te -3.42 0.00 1.79", "Te -3.40 -0.01 -1.78", "Mo 1.74 -5.07 0.00", "Mo -0.14 -1.83 0.05", "Te 1.66 -2.98 1.79", "Te 1.66 -2.93 -1.75"]}, "run_times": ["relaxation with r²SCAN+rVV10 in our DFT code (3 atoms): 9 s on 8 vCPUs (AMD EPYC).", "starting structures, relaxed by the learned potential PET-MAD-S 1.6 (61 atoms): 36 s on 4 vCPUs (AMD EPYC).", "r²SCAN+rVV10 relaxations in our DFT code, with searches for lower electronic states, 21 runs (61 to 62 atoms): 117 to 1,553 s each on 16 vCPUs (AMD EPYC, Intel Xeon).", "a search for resting places and paths, by the learned potential PET-MAD-S 1.6 (62 atoms): 655 s on 8 vCPUs (Intel Xeon).", "r²SCAN+rVV10 climbing elastic band in our DFT code, with a search for lower electronic states at its top, 4 runs (62 atoms): 1,971 to 4,298 s each on 16 vCPUs (AMD EPYC).", "single points in our DFT code, with searches for lower electronic states, by r²SCAN+rVV10, rev-vdW-DF2, RPBE, 5 runs (1 to 62 atoms): 396 to 3,615 s each on 16 vCPUs (AMD EPYC, Intel Xeon).", "HSE06+rVV10 single point in our DFT code, started from r²SCAN+rVV10's, with searches for lower electronic states, 3 runs (62 atoms): 51 to 116 s each on one H100.", "single points in our DFT code, with searches for lower electronic states, by r²SCAN+rVV10 (61 atoms): 331 s on 16 vCPUs (AMD EPYC).", "HSE06+rVV10 single point in our DFT code, started from r²SCAN+rVV10's, with searches for lower electronic states, 2 runs (1 to 61 atoms): 32 to 58 s each on one H200.", "r²SCAN+rVV10 relaxation of the solid metal in our DFT code (4 atoms): 25 s on 8 vCPUs (AMD EPYC)."]}